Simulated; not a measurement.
{"formula": "TaO2Cl", "space_group": "Cmcm", "property": "spin–orbit splittings at the band edges", "method": {"name": "r²SCAN with spin–orbit coupling", "program": "dft", "known_error": "In our tests on 11 semiconductors with no atom heavier than tellurium, r²SCAN's split-off energies were typically 5% under the measured ones (in Carrier and Wei, arXiv:cond-mat/0403409), while its gaps are usually too narrow, and its spin splittings have had only one test against measurement (Sakano et al., arXiv:1205.3005)."}, "notes": ["The bands, and so the gap, were made self-consistent with spin–orbit coupling, with no atom moved.", "The crystal has an inversion, which with time reversal keeps every level twofold, so no band's spins are split.", "Coordinates of k are in the reciprocal axes of the conventional cell.", "The remaining notes are on the crystal's structure and ground state.", "The gap in r²SCAN+rVV10 is typically 20 to 30% too narrow, by our tests."], "values": {"r²SCAN_gap_without_the_coupling_eV": 2.71, "r²SCAN_gap_with_the_coupling_eV": 2.68, "valence_top_at": "Γ", "conduction_bottom_at": "zone-boundary point k = (0, 1, 0)", "valence_spin_splitting_meV": 0, "valence_spin_splitting_coefficient_α_eV_Å": 0, "conduction_spin_splitting_meV": 0, "conduction_spin_splitting_coefficient_α_eV_Å": 0}, "structure": {"cell": {"a": 3.805, "b": 18.129, "c": 3.657}, "sites": [["Ta", "4c", 0, 0.0792, 0.25], ["O", "4c", 0, 0.5908, 0.25], ["O", "4c", 0, 0.9657, 0.25], ["Cl", "4c", 0, 0.8173, 0.25]], "relaxed_in": "r²SCAN+rVV10", "starting_structure": "a calculated one from the Open Quantum Materials Database"}, "ground_state": {"method": "r²SCAN+rVV10", "program": "dft", "energy_above_hull_meV_per_atom": 9, "magnetic_order": "none"}, "notes_on_the_results": {"notes": ["Without the coupling, neither edge is a threefold level that lies clear of the other bands, so no split-off energy is given."]}, "run_times": {"this_property": ["r²SCAN single point, 2 runs (8 atoms): 5 s (80 k-points) and 11 s (280 k-points) on 4 vCPUs (Intel Xeon).", "r²SCAN single point with band energies, 2 runs (8 atoms, 80 k-points): 5 s (bands at 5 k-points) and 13 s (bands at 99 k-points) on 4 vCPUs (Intel Xeon).", "r²SCAN+SOC single point with band energies (8 atoms, 80 k-points, with a search for the band edges over many further k-points): 10 s on 16 vCPUs (Intel Xeon).", "Together these used 4.9 vCPU-minutes."]}}